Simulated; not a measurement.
{"material": "amorphous Ge₂₈Ga₁₉Se₅₃", "nominal_atomic_percent": {"Ga": 19.0, "Ge": 28.0, "Se": 53.0}, "how_its_cells_were_made": "A learned potential (a NEP) cooled 6 melts of about 100 atoms (starting temperature 1200 K) at 0.7 K/ps, under 0.3 GPa, and another, PET-MAD, annealed them. VASP, in r²SCAN+rVV10 without spin, then relaxed each glass's atoms and volume at 0 K. The melts were cooled under a load, which was chosen to bring six trial glasses near their measured densities. So fast a quench leaves more disorder than a real glass has, and the composition may really crystallise or unmix.", "cell": "Number 3 of 6. One cell's values scatter about the glass's.", "atoms_in_the_cell": {"Ga": 18, "Ge": 27, "Se": 51}, "structure": {"method": "A learned potential's quench, last relaxed in r²SCAN+rVV10 by our DFT code.", "cubic_cell_side_angstrom": 13.575, "positions_angstrom": {"Ga": [[10.17, 10.87, 0.37], [12.36, 13.46, 12.43], [13.12, 3.08, 13.23], [13.04, 12.75, 2.25], [12.27, 6.28, 9.55], [12.75, 5.28, 6.32], [5.01, 10.09, 10.92], [9.68, 3.26, 5.68], [7.16, 6.63, 2.33], [8.39, 4.67, 8.25], [7.45, 10.76, 8.07], [3.56, 10.78, 7.29], [0.5, 9.95, 13.52], [4.2, 0.76, 5.55], [7.99, 8.09, 12.42], [10.09, 8.17, 7.41], [4.48, 6.64, 12.15], [6.71, 11.49, 4.89]], "Ge": [[7.01, 9.03, 4.93], [6.02, 0.91, 9.68], [10.64, 5.78, 13.23], [3.07, 12.55, 13.02], [11.52, 12.0, 5.56], [5.43, 4.47, 12.82], [6.55, 2.98, 11.08], [8.72, 0.15, 11.72], [2.36, 7.9, 9.42], [13.43, 1.18, 4.63], [1.95, 12.11, 10.69], [6.65, 3.33, 4.88], [9.32, 10.84, 9.71], [2.39, 6.12, 3.52], [0.35, 10.88, 5.13], [1.24, 7.45, 0.42], [3.89, 3.29, 7.96], [12.32, 5.33, 2.8], [0.79, 8.24, 6.33], [1.05, 0.4, 8.15], [10.88, 3.5, 10.05], [9.59, 6.58, 3.03], [3.69, 1.22, 0.75], [8.38, 10.23, 1.92], [6.22, 13.5, 11.96], [1.34, 4.71, 0.27], [4.65, 3.88, 3.4]], "Se": [[0.04, 8.26, 8.97], [11.06, 10.16, 8.27], [9.88, 9.55, 11.83], [9.84, 6.56, 9.2], [1.27, 11.53, 7.43], [6.15, 1.16, 0.39], [6.82, 8.68, 0.86], [11.07, 3.78, 0.96], [3.19, 3.42, 12.74], [11.27, 0.06, 3.57], [11.7, 7.42, 5.77], [5.61, 7.35, 4.1], [8.14, 5.18, 5.88], [3.66, 7.59, 0.59], [6.37, 4.37, 1.55], [6.15, 8.01, 10.77], [2.2, 1.8, 6.35], [8.47, 5.74, 12.34], [4.77, 1.34, 3.32], [3.67, 1.53, 9.71], [1.5, 5.76, 5.91], [12.26, 10.54, 1.59], [11.87, 3.65, 4.81], [6.34, 4.75, 9.38], [1.32, 12.7, 3.79], [13.06, 4.31, 8.49], [9.53, 2.54, 8.07], [8.45, 1.95, 4.15], [3.52, 8.37, 7.28], [2.65, 9.67, 11.08], [4.3, 11.87, 5.24], [12.64, 1.9, 11.06], [9.26, 8.98, 3.86], [0.29, 0.76, 0.54], [7.58, 8.43, 7.24], [12.58, 6.08, 11.9], [5.25, 11.47, 8.95], [2.79, 5.87, 10.56], [1.14, 4.04, 2.62], [2.32, 11.02, 1.09], [7.17, 12.11, 2.64], [0.72, 7.79, 2.78], [5.44, 11.39, 12.88], [10.09, 13.07, 9.89], [8.91, 2.55, 11.77], [5.87, 2.03, 6.84], [12.41, 0.47, 6.82], [10.73, 7.64, 1.07], [10.19, 13.3, 0.07], [13.25, 11.36, 11.55], [8.07, 12.44, 6.55]]}}, "density": {"method": "The volume that VASP's r²SCAN+rVV10 gave after the learned potential's quench.", "known_error": "It was about 4% under the measured density in 32 chalcogenide glasses and films.", "g_per_cm3": 4.81}, "thermal_conductivity": {"method": "Calculated by the harmonic theory of Allen and Feldman, in r²SCAN+rVV10 without spin, by our plane-wave PAW DFT code. That relaxed the cell's atoms again at its volume, to 0.003 eV/Å, and found its force constants by perturbation theory, at 420 eV and Γ. They were interpolated to 4×4×4 wavevectors. The long-ranged forces of the Born charges are left out in this cell, where the filled and empty levels at that k-point, which may be a defect's, lie within 0.5 eV, and the levels there are smeared by 0.05 eV. A mode's diffusivity sums its couplings to the others by the heat flux, and we gave that sum's delta function a Gaussian's standard deviation of 0.46 meV, which is four spacings of the lower half of the modes. The modes have Bose–Einstein statistics, and the structure is frozen at every temperature. Anharmonicity, the long free paths of sound waves, any electrons' heat and a film's interfaces are left out.", "known_error": "It usually reads low, and it failed its check on changes. For about 35 chalcogenide glasses and films at room temperature, it gave a median of about 0.75 of the measured value, and 0.6 to 1.15 for eight in ten. Most bulk selenides read about 0.7, as did Ge₂Sb₂Te₅, the best-measured film, while one laboratory's films and two Te-rich glasses mostly read high. It followed the changes among bulk Ge–Ga–Se glasses, but among like tellurides it did worse than assuming none. Other temperatures are unchecked, and many such glasses soften or crystallise below 600 K.", "at_300_k_w_per_m_k": 0.211, "along_x_y_and_z_at_300_k_w_per_m_k": [0.201, 0.218, 0.214], "by_temperature_w_per_m_k": {"100 K": 0.184, "150 K": 0.199, "200 K": 0.206, "250 K": 0.209, "300 K": 0.211, "400 K": 0.213, "500 K": 0.214, "600 K": 0.214}}, "run_times": ["r²SCAN+rVV10 relaxation, perturbation theory and Allen–Feldman sums in our DFT code (96 atoms): 2,890 s on 16 vCPUs (AMD EPYC)."]}